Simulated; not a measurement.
{"formula": "Sc2In3NpSe6", "space_group": "C2/m", "property": "Bader charges", "method": {"name": "r²SCAN+rVV10, with Bader's analysis of the density", "program": "our DFT code", "known_error": "In our tests on over 100 crystals, our DFT code's and VASP's mean charges of an element differed by 0.01 e in the median, and by about 0.3 e at most, in perchlorates, where our DFT code's match a calculation with all the electrons."}, "notes": ["A Bader charge is not an oxidation state: in a salt it's usually smaller, and in an alloy it also counts how the atoms share the space.", "Our own script averages the atoms' charges, and gives any maximum of the density on a bond between two like atoms of a non-metal or metalloid to those atoms.", "The values leave out spin–orbit coupling.", "The remaining notes are on the crystal's structure and ground state.", "A partly filled 5f shell has several states in r²SCAN, and a calculation can end in one that is up to 0.1 eV per atom above the lowest, with another gap and another ranking of the magnetic orders.", "The ground state's moments on neptunium are the spins alone, without the orbital moments that spin–orbit coupling brings. The real moments on neptunium, and their order, may be quite different, or they may vanish.", "r²SCAN puts the filled 5f levels of neptunium too high and the empty ones too low, so the real gap may be much wider than r²SCAN's.", "r²SCAN+rVV10 can choose the wrong magnetic order, or give one to a crystal that really has none."], "caution": "The crystal's structure or ground state is in some doubt; see the notes after the results.", "values": {"mean_charges_e": {"Sc": 1.77, "In": 0.64, "Np": 1.77, "Se": -1.21}, "mean_basin_volumes_Å3": {"Sc": 11.1, "In": 27.7, "Np": 21.6, "Se": 31.8}}, "structure": {"cell": {"a": 6.96, "b": 12.018, "c": 7.946, "beta": 106.87}, "sites": [["Sc", "4g", 0, 0.1669, 0], ["In", "2c", 0, 0, 0.5], ["In", "4h", 0, 0.3384, 0.5], ["Np", "2b", 0, 0.5, 0], ["Se", "4i", 0.2137, 0, 0.2005], ["Se", "8j", 0.2451, 0.3236, 0.2066]], "relaxed_in": "r²SCAN+rVV10", "starting_structure": "a calculated one from the Alexandria database"}, "ground_state": {"method": "r²SCAN+rVV10", "program": "our DFT code", "energy_above_hull_meV_per_atom": null, "magnetic_order": "antiferromagnetic", "kind_of_order_is_decided_in_this_method": false}, "notes_on_the_results": {"notes": ["The remaining notes are on the crystal's structure and ground state.", "The magnetic order is undecided, since the lowest states are too close to rank with confidence.", "The gap depends on the order: in r²SCAN+rVV10 and on the same k-points, another state, with a net moment of 4.0 μB per formula unit, has a gap that is 0.10 eV narrower.", "The ground state's band edges weren't searched for again with spin–orbit coupling, so its gap with that may be too wide.", "A run with spin–orbit coupling can settle in several states, so it was started both afresh and from the saved density of a run without the coupling. The start from the density gives the values with the coupling, since it ended 7 meV per Np atom below the fresh start, which had a gap of 0.56 eV. These starts can't rule out a still lower state. Each run that read the density was on our DFT code, and its time includes a repeat of the run that saved it."]}, "run_times": {"this_property": ["Our DFT code, r²SCAN+rVV10 single point with Bader charges (24 atoms, 80 k-points, spin-polarised): 23 min on 16 vCPUs (Intel Xeon)."]}}